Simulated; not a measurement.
{"formula": "Na2Mn(NH2)4", "space_group": "P2_1/c", "property": "surface energy and band edges", "of": {"face": "(1 0 -1)", "termination": "H, with H (out of NaNH) at 0.12 Å, NH2 (out of NaN3H3) at 0.53 Å, H at 0.72 Å, NaN2H (out of NaN3H3) at 1.06 Å, NaN (out of NaNH) at 1.42 Å and Mn at 1.77 Å beneath it as cut"}, "method": {"name": "r²SCAN on a slab, with HSE06 for the band edges that are marked so", "program": "dft", "known_error": "Magnets with a gap are untested, and on ten faces of other crystals ionisation energies were on average 0.8 eV too low in r²SCAN and 0.4 eV off in HSE06, and up to 1.7 and 1.1 too low."}, "notes": ["The slab was started in the crystal's magnetic order, and no other was tried at the face.", "The band edges are the crystal's own, and leave out the face's states in the gap.", "The moments are sizes, for each element's outermost atoms, however deep those lie. Each is within a sphere whose radius is about 0.4 of its atom's shortest bond, so a change in that bond at the face changes the value by that alone.", "The cut isn't flat, but goes round some atoms.", "The slab's atoms weren't shaken in DFT, so any distortion that orders the orbitals at the face may have been missed. In our tests with a U on six faces whose ions have a choice of orbitals, shaking lowered two surface energies, by 12 and 23%.", "The slab is bare and stoichiometric. A learned potential (PET-OMat) chose its cut and starting positions, from which r²SCAN relaxed it, with its middle held. A reconstruction may have been missed.", "The remaining notes are on the crystal's structure and ground state.", "r²SCAN can choose the wrong magnetic order, or give one to a crystal that really has none."], "caution": "Some of these results are doubtful; see the notes after them.", "values": {"surface_energy_J_per_m2": 0.23, "ionisation_energy_eV": 3.56, "electron_affinity_eV": 1.82, "ionisation_energy_hse06_eV": 4.48, "electron_affinity_hse06_eV": 1.54, "gap_at_face_eV": 1.4, "filled_surface_states_above_valence_top_eV": 0.33, "tensile_surface_stress_averaged_over_directions_N_per_m": 0.1, "outer_atoms_move_out_from_slab_middle_A": {"H": -0.12}, "moment_within_spheres_of_topmost_atoms_μB": {"Mn": 3.96}, "their_moment_within_spheres_in_the_crystal_μB": {"Mn": 3.97}}, "structure": {"cell": {"a": 6.129, "b": 14.361, "c": 7.05, "beta": 115.91}, "sites": [["Na", "4e", 0.2183, 0.1488, 0.3626], ["Na", "4e", 0.2499, 0.5591, 0.0367], ["Mn", "4e", 0.261, 0.1165, 0.8386], ["N", "4e", 0.0065, 0.2126, 0.6437], ["N", "4e", 0.0695, 0.513, 0.2849], ["N", "4e", 0.4604, 0.16, 0.1532], ["N", "4e", 0.5048, 0.0861, 0.7021], ["H", "4e", -0.0025, 0.7483, 0.9827], ["H", "4e", 0.0525, 0.4967, 0.6544], ["H", "4e", 0.1654, 0.7191, 0.871], ["H", "4e", 0.1902, 0.5578, 0.3918], ["H", "4e", 0.3653, 0.6695, 0.3251], ["H", "4e", 0.3606, 0.6347, 0.7368], ["H", "4e", 0.417, 0.225, 0.1847], ["H", "4e", 0.4098, 0.5271, 0.7199]], "relaxed_in": "r²SCAN", "starting_structure": "a calculated one from the Materials Project", "slab": {"atoms": 180, "thickness_A": 16.6, "surface_cell": {"a": 7.04, "b": 14.36, "gamma": 90.0}}}, "ground_state": {"method": "r²SCAN", "program": "dft", "energy_above_hull_meV_per_atom": 8, "magnetic_order": "antiferromagnetic"}, "notes_on_the_results": {"notes": ["Relaxing moves H atoms by up to 1.2 Å, so the values are of a face that has rearranged, and may no longer end as it was cut.", "The cut breaks 9.9 Na–N (2.44 to 2.73 Å) bonds per nm², besides 2.0 Na–N (2.95 Å) contacts, for the two new faces together.", "Another cut of this face gives 0.26 J/m².", "The remaining notes are on the crystal's structure and ground state.", "Without a U, the gap in r²SCAN of a compound with moments on an open d shell can be several times too narrow."]}, "run_times": {"this_property": ["The learned potential PET-OMat, first guess at the structure, which DFT may not use (60 atoms): 17 s on 4 vCPUs (AMD EPYC).", "The learned potential PET-OMat, screening and relaxations of candidate slabs, 5 runs: from 9 s (at most 96 atoms) to 26 min (at most 200 atoms, 11 faces) on 16 vCPUs, summing to 41 min.", "r²SCAN relaxation in a fixed cell, 8 runs (spin-polarised, cell with vacuum): from 53 s (60 atoms, 9 k-points, 6 steps) to 7.9 min (180 atoms, 6 k-points, 6 steps) on 16 vCPUs, summing to 29 min.", "r²SCAN single point, 15 runs (spin-polarised): from 15 s (120 atoms, 2 k-points, cell with vacuum) to 3.1 min (180 atoms, 6 k-points, cell with vacuum) on 16 vCPUs, summing to 18 min.", "r²SCAN single point with band energies, 5 runs (spin-polarised): from 16 s (60 atoms, 12 k-points, bands at 1 k-point) to 8.7 min (180 atoms, 6 k-points, bands at 14 k-points, cell with vacuum) on 16 vCPUs, summing to 19 min.", "HSE06 single point, 5 runs (spin-polarised): from 61 s (60 atoms, 4 k-points, cell with vacuum) to 3.5 min (120 atoms, 2 k-points, cell with vacuum) on 16 vCPUs, summing to 10 min.", "Together these used 31 vCPU-hours.", "These runs were for 4 cuts of its faces together."]}}